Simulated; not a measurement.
{"formula": "AgCuF3", "space_group": "I4/mmm", "property": "band gap", "method": {"name": "HSE06, without phonons or spin–orbit coupling", "program": "dft", "known_error": "In our tests on 44 magnetic insulators of 3d metals, HSE06 missed the measured gap, mostly an edge of absorption, by 0.7 eV on average, and was usually too wide."}, "notes": ["Excitations within a partly filled d shell can absorb light far below this gap.", "The remaining notes are on the crystal's structure and ground state.", "r²SCAN can choose the wrong magnetic order, or give one to a crystal that really has none."], "caution": "The crystal's structure or ground state is in some doubt; see the notes after the results.", "values": {"band_gap_eV": 2.73, "gap_type": "direct", "valence_top_at": "Γ", "conduction_bottom_at": "Γ", "least_direct_gap_eV": 2.73, "sizes_of_the_largest_moments_within_atomic_spheres_μB": {"Cu": 0.81}}, "structure": {"cell": {"a": 5.573, "c": 8.079}, "sites": [["Ag", "4d", 0, 0.5, 0.25], ["Cu", "2a", 0, 0, 0], ["Cu", "2b", 0, 0, 0.5], ["F", "4e", 0, 0, 0.23], ["F", "8h", 0.2592, 0.2592, 0]], "relaxed_in": "r²SCAN", "starting_structure": "a calculated one from the Alexandria database"}, "ground_state": {"method": "r²SCAN", "program": "dft", "energy_above_hull_meV_per_atom": 41, "band_gap_eV": 0.33, "magnetic_order": "ferrimagnetic", "kind_of_order_is_decided_in_this_method": false}, "notes_on_the_results": {"notes": ["Both edges belong to the spin of the negative moments.", "The remaining notes are on the crystal's structure and ground state.", "The crystal's relaxation began in space group Pm-3m with 5 atoms in the primitive cell, and didn't keep that symmetry.", "The crystal lies 41 meV per atom above another structure of this formula, one from the Materials Project in space group P-1.", "Its opposed Cu moments are equal, as in an antiferromagnet, and it counts as ferrimagnetic only because no symmetry relates their sites.", "Against the structure on which the magnetic orders were first compared, the lowest one's relaxation strains the crystal by up to 2.3% and shifts atoms by up to 0.16 Å."]}, "run_times": {"this_property": ["HSE06 single point with band energies (10 atoms, 75 k-points, bands at 5 k-points, spin-polarised): 39 s on 16 vCPUs (Intel Xeon)."]}}